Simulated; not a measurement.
{"film": "amorphous Zr₂Al₂O₇", "guest": "Co", "charge": "0", "method": "Plane-wave PAW DFT in our DFT code, at Γ, in fixed periodic cells with one added atom of the guest. Many starts were proposed by a learned potential, and r²SCAN found every structure here, with a cutoff of 330 eV, coarse grids and a held total spin. Energies are single points at those structures, with a free spin and the program's search for lower electronic states, in r²SCAN, r²SCAN+rVV10 and PBEsol at 570 eV, and in HSE06 and DD-PBE0 at 510 eV. (The cutoffs are smooth, and the program's warnings quote their upper ends, 10% higher.) Another method may prefer another site, spin or path than r²SCAN's. DD-PBE0 is PBE0 with 1/ε∞ of exact exchange, here 0.26. A full shell with a wide gap was tested for a magnetic state only in r²SCAN. There is no spin–orbit coupling, and no thermal or zero-point term. A cell's highest filled and lowest empty Kohn–Sham levels are given where they lie at the guest, shifted for its images, which can put them outside the gap.", "cells": "The film is modelled by 6 periodic cells, with no surface, which were chosen from 8 for a low energy and a wide gap. First the learned potential PET-MAD-S 1.6 quenched them from the melt at a median rate of about 60 K/ps, with springs to keep hot anions from pairing. r²SCAN, in an earlier build of our DFT code, then aged each by keeping whichever of over 100 local disturbances lowered it, and r²SCAN+rVV10 relaxed it to zero stress. This record uses 2 of them.", "check_against_measurements": "This film and charge haven't been checked. In the method's main check, which it missed, singly charged ions' barriers in SiO₂ and As₂Se₃ were about a quarter too low. Six looser comparisons were from 56% too low to 31% too high, and four disputed or doubtful measurements were missed by factors of 2 to 9.", "known_errors": "Cells' barriers scatter by a median 21% of their mean. A missed chain leaves a barrier too high, and a missed site too low. Searched twice as hard from another seed, 11 barriers under 2.8 eV moved by a mean of 7% (37% at worst). Higher ones are usually too high: 11 moved by a mean of 12% (39% at worst), mostly downwards. The RPA, at r²SCAN's structures, differed from 113 full shells' barriers by a mean of 4%, and VASP's r²SCAN from 14 barriers by 1%. In cells four times as large, 9 barriers at charge +1 moved by a mean of 1.4%, and 3 other saddles weren't found again. Real films have rarer and deeper traps, and other defects, than a few small cells do.", "film_alone": {"atoms_in_a_cell": {"Al": 20, "O": 70, "Zr": 20}, "density_g_per_cm3": 4.74, "r²SCAN_permittivity_at_Γ_as_a_median_of_three_cells": {"static": 15.85, "optical": 3.91}, "gap_at_Γ_eV": {"r²SCAN": 4.27, "r²SCAN+rVV10": 4.26, "PBEsol": 3.74, "HSE06": 5.4, "DD-PBE0": 6.26}}, "definitions": "A cell's barrier is the highest top on the lowest chain of hops found that takes the guest from its lowest site to a site at least 10 Å away, and counts from the lowest site. The search, in r²SCAN, pulled the guest from the low sites in many directions, ran elastic bands between some of them, converged the saddles that mattered, and relaxed to both sides of each. The other methods were run only at the first site and r²SCAN's one or two highest tops, so they can miss their own highest. It's that atom's own barrier, with no field and no other defect. The charge is the whole cell's, and the barrier has no correction for its images. The film's strain energy is that of its atoms as they stand, with the guest taken away, over the untouched film. Its lasting change compares the last site with the first, each emptied and relaxed. Two of the film's atoms count as bonded up to 0.33 Å over their covalent radii's sum, unless both are Si, Ge, B or P and they share two or more N, O or C neighbours. A bond is listed as broken or made only if their distance also changes by over 0.5 Å, and a metal's contacts with metals, Si or Ge aren't listed.", "this_charge's_mean_energy_over_the_stablest_at_mid-gap_eV": {"r²SCAN": 1.7, "HSE06": 2.56}, "mean_barrier_eV": {"r²SCAN": 1.91, "r²SCAN+rVV10": 1.96, "PBEsol": 1.79, "HSE06": 1.89, "DD-PBE0": 1.9}, "methods_spread_percent_of_r²SCAN's": 9, "methods_agree_on_the_cells'_order": true, "rates": {"about": "log₁₀ of the rate a second of such a move, from each method's mean barrier, with an assumed prefactor of 10¹³ a second, no field, and the film and the charge unchanged. An error of 0.2 eV is 1.5 powers of ten at 400 °C.", "100 °C": {"r²SCAN": -12.8, "r²SCAN+rVV10": -13.5, "PBEsol": -11.2, "HSE06": -12.5, "DD-PBE0": -12.7, "r²SCAN's_slowest_and_fastest_cells": [-14.9, -10.7]}, "400 °C": {"r²SCAN": -1.3, "r²SCAN+rVV10": -1.7, "PBEsol": -0.4, "HSE06": -1.2, "DD-PBE0": -1.2, "r²SCAN's_slowest_and_fastest_cells": [-2.5, -0.1]}}, "by_cell": {"cell 1": {"search": "400 pulls and 16 bands met 167 sites and 38 converged saddles, in 13,320 force calls, of which the last 4,561 gained little or nothing.", "barrier_eV": {"r²SCAN": 2.07, "r²SCAN+rVV10": 2.1, "PBEsol": 1.99, "HSE06": 2.11, "DD-PBE0": 2.13}, "r²SCAN": {"lowest_site": {"film's_bonds_changed": "none", "neighbours_Å": "O 1.94, O 1.97, O 2.21, O 2.26, O 2.27, Zr 2.62, Zr 2.69", "guest's_Bader_charge_e": 0.42, "cell's_moment_μB": 1.0, "guest's_Hirshfeld_moment_μB": 1.34, "highest_filled_level": {"over_the_film's_valence_edge_eV": 2.29, "share_on_the_guest": 0.64}, "film's_strain_energy_eV": 0.77, "atoms_within_3.6_Å_of_the_guest_xyz": "O -1.85 0.60 0.04; O 1.70 -0.51 0.86; O -0.12 -1.28 -1.80; O 1.24 1.66 -0.90; O -0.55 -2.08 0.72; Zr 0.26 -0.91 2.44; Zr 1.91 1.52 1.04; Al 0.46 -2.55 -0.70; Zr -0.70 2.58 -0.32; Zr -2.11 -0.46 -1.70; O -0.80 1.56 -2.38; Al -2.44 0.91 1.88; Al 0.98 1.63 -2.64; O 1.20 0.99 2.88; O -1.53 2.50 1.58; O 2.21 -2.53 -0.53; O -1.38 0.24 3.19; O 0.89 3.28 1.13"}, "highest_top": {"distance_from_the_lowest_site_Å": 7.3, "film's_bonds_changed_since_then": {"broken": {"Zr–O": 5}, "made": {"Al–O": 1, "Zr–O": 1}}, "neighbours_Å": "O 1.79, O 1.87, Zr 2.26, O 2.34, O 2.49", "guest's_Bader_charge_e": 0.51, "cell's_moment_μB": 1.0, "guest's_Hirshfeld_moment_μB": 1.23, "highest_filled_level": {"over_the_film's_valence_edge_eV": 2.05, "share_on_the_guest": 0.79}, "film's_strain_energy_eV": 4.03, "atoms_within_3.6_Å_of_the_guest_xyz": "O -1.13 1.27 -0.57; O 0.45 -1.62 0.82; Zr 1.12 1.31 1.45; O -1.40 -1.59 -1.00; O 1.60 -0.64 -1.79; Al -2.17 0.15 -1.62; Zr 0.75 -2.41 -1.13; O 2.62 -0.27 1.11; O -0.90 -0.23 -2.99; O 0.62 3.10 0.28; Al 0.81 0.33 -3.14; Zr -1.55 2.91 0.63; O -0.41 2.31 2.53; Zr 2.11 -2.09 1.86; O -2.73 1.59 1.67; O -2.96 -1.45 1.43"}, "hops": [{"top_eV": 1.35, "neighbours_at_the_top_Å": "O 1.82, O 1.82, Zr 2.49, Zr 2.49", "next_site_eV": 0.65, "neighbours_there_Å": "O 1.84, O 2.08, O 2.13, O 2.21, Zr 2.61", "guest_moves_Å": 2.7, "film's_largest_move_Å": 0.3, "lesser_sites_passed": 1}, {"top_eV": 0.93, "top_is": "the highest point of a pull or a band, as no saddle converged", "neighbours_at_the_top_Å": "O 1.83, O 2.00, O 2.33, O 2.37, Zr 2.48, Zr 2.53", "next_site_eV": 0.63, "neighbours_there_Å": "O 1.92, O 1.93, O 2.05, Zr 2.43, Zr 2.57", "guest_moves_Å": 0.9, "film's_largest_move_Å": 0.2}, {"top_eV": 1.57, "top_is": "the highest point of a pull or a band, as no saddle converged", "neighbours_at_the_top_Å": "O 1.88, O 2.06, O 2.28, O 2.33, O 2.44, Zr 2.54", "next_site_eV": 0.0, "neighbours_there_Å": "O 1.98, O 2.05, O 2.08, O 2.19, Zr 2.50, Zr 2.74", "guest_moves_Å": 3.9, "film's_largest_move_Å": 0.9, "lesser_sites_passed": 2}, {"top_eV": 2.07, "neighbours_at_the_top_Å": "O 1.79, O 1.87, Zr 2.26, O 2.34, O 2.49", "next_site_eV": 0.45, "neighbours_there_Å": "O 1.99, O 2.02, O 2.17, O 2.20, O 2.42, Zr 2.56, Zr 2.64", "guest_moves_Å": 5.1, "film's_largest_move_Å": 0.9, "lesser_sites_passed": 2}, {"top_eV": 1.4, "top_is": "the highest point of a pull or a band, as no saddle converged", "neighbours_at_the_top_Å": "O 1.81, O 2.11, O 2.11, Zr 2.46", "next_site_eV": 0.41, "neighbours_there_Å": "O 1.85, O 1.91, O 2.14, O 2.41, Al 2.86", "guest_moves_Å": 2.3, "film's_largest_move_Å": 0.3}, {"top_eV": 1.51, "neighbours_at_the_top_Å": "O 1.94, O 1.98, O 2.11, O 2.11, Al 2.45, Zr 2.46, Zr 2.48", "next_site_eV": 1.28, "neighbours_there_Å": "O 1.87, O 2.00, O 2.23, Zr 2.35, O 2.37, Al 2.48, Zr 2.61", "guest_moves_Å": 1.7, "film's_largest_move_Å": 1.2, "lesser_sites_passed": 1}], "film's_bonds_changed_at_the_end": {"broken": {"Al–O": 1, "Zr–O": 3}, "made": {"Zr–O": 3}}, "lasting_change_in_the_film_eV": 0.0}}, "cell 2": {"search": "424 pulls and 19 bands met 108 sites and 21 converged saddles, in 9,889 force calls, of which the last 3,625 gained little or nothing.", "barrier_eV": {"r²SCAN": 1.75, "r²SCAN+rVV10": 1.81, "PBEsol": 1.58, "HSE06": 1.67, "DD-PBE0": 1.68}, "r²SCAN": {"lowest_site": {"film's_bonds_changed": {"broken": {"Al–O": 3, "Zr–O": 1}, "made": {"Al–O": 3, "Zr–O": 2}}, "neighbours_Å": "O 1.99, O 2.07, O 2.07, O 2.19", "guest's_Bader_charge_e": 0.9, "cell's_moment_μB": 3.0, "guest's_Hirshfeld_moment_μB": 1.97, "film's_strain_energy_eV": 1.87, "atoms_within_3.6_Å_of_the_guest_xyz": "O -1.02 1.53 0.75; O 1.22 -1.62 -0.41; O -1.31 -1.13 -1.14; O -0.45 -0.88 1.95; O 2.22 0.00 1.51; O 0.32 2.17 -1.62; Zr 0.40 -1.29 -2.39; Zr -2.17 0.44 1.92; Al -0.42 3.00 -0.02; Al 2.79 -1.19 0.39; Al 0.64 -3.28 0.02; O 2.92 1.66 -0.55; Zr 1.03 -0.07 3.27; O -0.39 0.48 -3.39; O 2.11 -0.08 -2.83; O 1.34 3.27 0.36; O 1.20 1.91 2.75"}, "highest_top": {"distance_from_the_lowest_site_Å": 8.1, "film's_bonds_changed_since_then": {"broken": {"Zr–O": 4}, "made": {"Al–O": 2, "Zr–O": 2}}, "neighbours_Å": "O 2.01, O 2.03, O 2.04, O 2.10, Zr 2.42", "guest's_Bader_charge_e": 0.87, "cell's_moment_μB": 3.0, "guest's_Hirshfeld_moment_μB": 1.9, "film's_strain_energy_eV": 2.67, "atoms_within_3.6_Å_of_the_guest_xyz": "O 0.73 -1.62 -0.94; O -1.58 -0.09 -1.27; O 0.84 -0.97 1.59; O -0.25 2.04 0.43; Zr 0.56 1.00 2.13; Al -0.43 -0.71 -2.44; Al 0.92 -2.54 0.59; Zr -2.00 1.85 -0.93; O 2.54 1.23 -0.84; O -2.50 -0.52 1.49; O 0.99 0.19 -2.83; O -0.68 -3.10 1.05; O -1.12 1.14 3.18; O 2.67 1.47 1.87; O -0.76 2.57 -2.37"}, "hops": [{"top_eV": 0.33, "neighbours_at_the_top_Å": "O 1.81, O 1.86, O 2.50", "next_site_eV": 0.09, "neighbours_there_Å": "O 1.91, O 1.95, O 2.06, O 2.18, Zr 2.63", "guest_moves_Å": 1.5, "film's_largest_move_Å": 0.2}, {"top_eV": 1.17, "neighbours_at_the_top_Å": "O 1.82, O 1.98, O 2.11", "next_site_eV": 0.85, "neighbours_there_Å": "O 1.96, O 1.96, O 2.13, O 2.20, O 2.25", "guest_moves_Å": 2.5, "film's_largest_move_Å": 0.1}, {"top_eV": 1.75, "top_is": "a site with next to no barrier beside it", "neighbours_at_the_top_Å": "O 1.99, O 2.05, O 2.24, O 2.34, Al 2.41, Zr 2.67", "next_site_eV": 0.71, "neighbours_there_Å": "O 1.98, O 2.05, O 2.08, O 2.09, O 2.12, Zr 2.64", "guest_moves_Å": 4.6, "film's_largest_move_Å": 0.3, "lesser_sites_passed": 4}, {"top_eV": 1.53, "neighbours_at_the_top_Å": "O 1.89, O 2.00, O 2.10, O 2.14, Al 2.46", "next_site_eV": 1.29, "neighbours_there_Å": "O 1.96, O 2.00, O 2.06, O 2.17, Al 2.52", "guest_moves_Å": 1.6, "film's_largest_move_Å": 1.1}, {"top_eV": 1.75, "neighbours_at_the_top_Å": "O 2.01, O 2.03, O 2.04, O 2.10, Zr 2.42", "next_site_eV": 1.01, "neighbours_there_Å": "O 1.94, O 2.01, O 2.08, O 2.15, O 2.29, Al 2.49, Zr 2.69", "guest_moves_Å": 2.3, "film's_largest_move_Å": 0.4, "lesser_sites_passed": 2}, {"top_eV": 1.71, "neighbours_at_the_top_Å": "O 1.87, O 1.92, O 2.09, O 2.12, Zr 2.53, Al 2.85", "next_site_eV": 1.37, "neighbours_there_Å": "O 2.00, O 2.07, O 2.08, O 2.12, O 2.18, Zr 2.57, Zr 2.63", "guest_moves_Å": 1.9, "film's_largest_move_Å": 1.0, "lesser_sites_passed": 2}], "film's_bonds_changed_at_the_end": {"broken": {"Al–O": 3, "Zr–O": 8}, "made": {"Al–O": 2, "Zr–O": 5}}, "lasting_change_in_the_film_eV": 0.58}}}, "doubts": ["Some of these results are doubtful; see the notes after them."], "notes_on_the_results": {"doubts": ["At the lowest site in cell 2, in r²SCAN, r²SCAN+rVV10, PBEsol, HSE06 and DD-PBE0, an electron lies in the film, away from the guest.", "At the highest top in cell 2, in r²SCAN, r²SCAN+rVV10, PBEsol, HSE06 and DD-PBE0, an electron lies in the film, away from the guest.", "In cell 2 the guest leaves the film damaged, so a lower way probably exists, which may be a collective one."]}, "run_times": ["further relaxations at one charge, in r²SCAN at the searches' cutoff, in our DFT code, 2 runs (111 atoms): 155 to 223 s each on one H100.", "a stretch of the search for hops, in r²SCAN at the searches' cutoff, in our DFT code, 3 runs (111 atoms): 1,264 to 4,031 s each on one H100.", "bands that could complete a lower chain, in r²SCAN at the searches' cutoff, in our DFT code, 2 runs (111 atoms): 139 to 184 s each on one H100.", "single points in r²SCAN, with the search for lower states, in our DFT code, 7 runs (110 to 111 atoms): 138 to 1,552 s each on 8 vCPUs (AMD EPYC, AMD EPYC 9755, Intel Xeon, Intel Xeon 6975P-C).", "single points in r²SCAN, then r²SCAN+rVV10, then PBEsol, with the search for lower states, in our DFT code, 5 runs (111 atoms): 226 to 701 s each on 8 vCPUs (AMD EPYC, AMD EPYC 9755, Intel Xeon).", "single points in HSE06, then DD-PBE0, with the search for lower states, in our DFT code, 5 runs (111 atoms): 36 to 91 s each on one H100.", "relaxations of the film with the guest taken out, in r²SCAN at the searches' cutoff, in our DFT code, 2 runs (110 atoms): 288 to 391 s each on 4 vCPUs (AMD EPYC, AMD EPYC 9755)."]}